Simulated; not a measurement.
{"formula": "SrBi4Si3O13", "space_group": "P6_3", "property": "dielectric response", "method": {"name": "r²SCAN perturbation theory, at 0 K", "program": "dft", "known_error": "In our tests of r²SCAN on salts of Pb or Bi, without spin–orbit coupling, the static permittivity was typically 17% from the measured one and up to 68% (12 crystals), and no electronic permittivity under 10 was compared with a measurement."}, "notes": ["r²SCAN can greatly overstate the polar distortion of a salt of Pb or Bi, and the frequencies and the static permittivity may then be well off.", "The indices and the reflectance, at normal incidence, hold well below the gap and above the vibrations, and the polarisability is by Clausius and Mossotti's relation. A single permittivity is a mean over directions, and the single index and the reflectance follow from the mean electronic permittivity. The principal indices are listed lowest first, and the birefringence is their spread.", "Tensors have x along a and y in the plane of a and b, and a Born tensor is that of the atom at its site's listed position, with a row for each direction of the field. An element's sites are numbered in the structure's order.", "The listed frequencies are harmonic, at Γ and transverse, with each degenerate set given once. Stability away from Γ wasn't calculated.", "The static permittivity is for a cell that keeps its shape, so it leaves out any part from a piezoelectric strain.", "The remaining notes are on the crystal's structure and ground state.", "With spin–orbit coupling a gap in r²SCAN is usually too narrow, so it needn't be nearer the real one than the gap without."], "caution": "The crystal's structure or ground state is in some doubt; see the notes after the results.", "values": {"static_permittivity": 25.0, "electronic_permittivity": 4.23, "ionic_permittivity": 20.7, "refractive_index": 2.06, "principal_refractive_indices": [2.018, 2.077, 2.077], "birefringence": 0.06, "reflectance_below_the_gap": 0.12, "electronic_polarisability_Å3_per_formula_unit": 36.2, "static_permittivity_tensor": [[25.7, 0, 0], [0, 25.7, 0], [0, 0, 23.4]], "electronic_permittivity_tensor": [[4.32, 0, 0], [0, 4.32, 0], [0, 0, 4.07]], "born_charges_e": [{"site": "Sr", "mean": 2.57, "tensor": [[2.39, 0, 0], [0, 2.39, 0], [0, 0, 2.93]]}, {"site": "Bi1", "mean": 4.68, "tensor": [[4.39, -0.23, 0], [0.23, 4.39, 0], [0, 0, 5.26]]}, {"site": "Bi2", "mean": 4.36, "tensor": [[4.04, -0.3, -0.25], [-0.47, 4.8, -0.17], [-0.39, -0.29, 4.25]]}, {"site": "Si", "mean": 3.36, "tensor": [[3.72, -0.32, 0.02], [-0.08, 3.76, 0.42], [-0.54, -0.45, 2.61]]}, {"site": "O1", "mean": -2.53, "tensor": [[-3.34, -0.38, 0], [0.38, -3.34, 0], [0, 0, -0.91]]}, {"site": "O2", "mean": -2.44, "tensor": [[-1.86, 0.24, -0.69], [0.17, -2.04, 0.32], [-0.43, 0.25, -3.42]]}, {"site": "O3", "mean": -2.18, "tensor": [[-1.53, 0.12, 0.06], [0.13, -2.78, -0.2], [0.11, 0.04, -2.24]]}, {"site": "O4", "mean": -2.43, "tensor": [[-2.43, 0.65, 0.24], [0.44, -3.13, 0.33], [0.32, 0.47, -1.74]]}, {"site": "O5", "mean": -2.24, "tensor": [[-2.17, -0.58, -0.39], [-0.78, -2.68, -0.64], [-0.63, -0.67, -1.88]]}], "infrared_active_frequencies_cm-1": [41, 59, 71, 81, 83, 104, 106, 115, 125, 145, 156, 157, 172, 180, 210, 211, 238, 240, 248, 282, 309, 349, 378, 381, 416, 436, 464, 465, 511, 522, 537, 547, 832, 837, 851, 855, 911, 921, 946, 968], "permittivity_that_each_adds": [2.06, 0.27, 0.31, 0.82, 0.56, 1.24, 0.66, 1.72, 3.67, 1.35, 2.55, 0.05, 0.64, 0.17, 0.91, 1.24, 0.0, 0.39, 0.0, 0.53, 0.03, 0.05, 0.17, 0.01, 0.01, 0.09, 0.16, 0.07, 0.07, 0.03, 0.01, 0.17, 0.19, 0.02, 0.01, 0.03, 0.0, 0.42, 0.02, 0.02], "other_optical_frequencies_cm-1": [54, 63, 67, 81, 82, 96, 96, 108, 124, 132, 142, 149, 172, 188, 199, 203, 214, 234, 245, 272, 286, 291, 319, 340, 354, 372, 411, 430, 465, 479, 495, 521, 565, 568, 838, 843, 855, 857, 900, 904, 939, 1014], "highest_polar_longitudinal_frequency_cm-1": 1006}, "structure": {"cell": {"a": 9.671, "c": 7.227}, "sites": [["Sr", "2b", "1/3", "2/3", -0.0046], ["Bi", "2b", "1/3", "2/3", 0.4825], ["Bi", "6c", 0.0137, 0.2385, 0.7901], ["Si", "6c", 0.0231, 0.6214, 0.752], ["O", "2a", 0, 0, 0.3497], ["O", "6c", 0.0697, 0.7395, 0.5704], ["O", "6c", 0.0984, 0.7513, 0.9223], ["O", "6c", 0.1179, 0.5228, 0.7431], ["O", "6c", 0.1678, 0.4939, 0.2703]], "relaxed_in": "r²SCAN", "starting_structure": "a guess, made by putting other elements into another crystal's structure, and relaxing or resizing it with learned potentials"}, "ground_state": {"method": "r²SCAN", "program": "dft", "energy_above_hull_meV_per_atom": 7, "magnetic_order": "none"}, "notes_on_the_results": {"notes": ["Of the 20.7 that the ions add to the mean permittivity, 3.67 comes from the vibration at 125 cm⁻¹ (kinetic energy 50% O, 29% Sr and 16% Bi), 2.55 from that at 156 cm⁻¹ (67% O, 17% Si and 16% Bi) and 2.06 from that at 41 cm⁻¹ (58% Bi and 32% O). The polar vibrations' mean frequency, weighted by what each adds and taken over inverse squares, is 93 cm⁻¹.", "The lowest optical vibration's kinetic energy is 58% Bi and 32% O, and the highest one's 58% O and 42% Si.", "The remaining notes are on the crystal's structure and ground state.", "The ground state's band edges weren't searched for again with spin–orbit coupling, so its gap with that may be too wide.", "Without spin–orbit coupling, a wide gap in r²SCAN of an oxide of Bi is typically within about 10% of the measured edge of absorption."]}, "run_times": {"this_property": ["r²SCAN DFPT Γ-point phonons, permittivity and Born charges with their ground state (42 atoms, 36 k-points, further k-points of its own for the field's response): 2.9 min on 16 vCPUs (AMD EPYC)."]}}